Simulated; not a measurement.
{"formula": "Bi2MoO6", "space_group": "Pca2_1", "property": "Seebeck coefficient against doping and temperature", "of": {"carriers": "electrons"}, "method": {"name": "Boltzmann equation at a constant relaxation time, on HSE06's bands with spin–orbit coupling, as our own script fitted them to its levels and r²SCAN's", "program": "The DFT code and BoltzTraP2 26.3.1", "known_error": "In our only tests with gaps over 1 eV in r²SCAN, on three oxides and TiCoSb, whose gaps reach 2.2 eV, it fell short of all 14 measured coefficients, typically by a third. Our checks add no k-points between the lines that a note describes, so a value can occasionally be off by several times what they show, above all where many bands cross near an edge, as in a supercell."}, "notes": ["Each mass is that of one parabolic band with as many electrons and the same conductivity or Seebeck coefficient.", "While one sign of carrier conducts, the coefficient depends on how the relaxation time changes with energy, and not on its length. The second set of values has scattering in proportion to the density of states, which in doped crystals missed measurements by more, nearly always falling short, and sometimes had the wrong sign.", "The highest power factor is sought among the dopings of 10¹⁷ to 10²¹ per cm³ that give the coefficient the carriers' own sign, and leave the Fermi level within 0.5 eV of the gap.", "Doping only moves the Fermi level in the static crystal's bands, which is crude at 10²¹ per cm³. Phonon drag and polarons are left out, and whether the crystal can be so doped or so heated isn't calculated."], "caution": "Some of these results are doubtful; see the notes after them.", "values": {"net_doping_per_cm3": [1e+18, 1e+19, 1e+20, 1e+21], "seebeck_coefficient_microvolt_per_K": {"300 K": [-573, -377, -197, -65], "600 K": [-676, -478, -284, -109], "900 K": [-723, -525, -328, -139]}, "seebeck_coefficient_with_scattering_by_density_of_states_microvolt_per_K": {"300 K": [-492, -296, -118, -40], "600 K": [-608, -410, -221, -84], "900 K": [-673, -475, -281, -115]}, "seebeck_coefficient_by_axis_microvolt_per_K": {"a": {"300 K": [-559, -362, -182, -56], "600 K": [-658, -460, -266, -89], "900 K": [-702, -504, -307, -117]}, "b": {"300 K": [-526, -331, -155, null], "600 K": [-618, -420, null, null], "900 K": [null, null, null, null]}, "c": {"300 K": [-584, -388, -207, -70], "600 K": [-687, -489, -294, -117], "900 K": [-732, -533, -336, -145]}}, "conductivity_over_relaxation_time_1e18_per_ohm_m_s": {"300 K": [0.018, 0.17, 1.6, 11], "600 K": [0.013, 0.13, 1.3, 10], "900 K": [0.011, 0.11, 1.1, 9.5]}, "conductivity_over_relaxation_time_by_axis_1e18_per_ohm_m_s": {"a": {"300 K": [0.017, 0.17, 1.5, 9.0], "600 K": [0.011, 0.11, 1.1, 7.7], "900 K": [0.0087, 0.087, 0.84, 6.6]}, "b": {"300 K": [0.0027, 0.026, 0.21, null], "600 K": [0.0013, 0.013, null, null], "900 K": [null, null, null, null]}, "c": {"300 K": [0.033, 0.33, 3.1, 25], "600 K": [0.027, 0.27, 2.7, 23], "900 K": [0.024, 0.24, 2.4, 21]}}, "fermi_level_above_the_conduction_band_bottom_eV": {"300 K": [-0.1, -0.04, 0.03, 0.15], "600 K": [-0.28, -0.16, -0.03, 0.13], "900 K": [-0.47, -0.3, -0.11, 0.11]}, "conductivity_mass_in_electron_masses": {"300 K": [1.6, 1.6, 1.7, 2.5], "600 K": [2.1, 2.1, 2.2, 2.7], "900 K": [2.5, 2.5, 2.6, 3.0]}, "seebeck_mass_in_electron_masses": {"300 K": [1.9, 1.9, 2.0, 2.2], "600 K": [2.1, 2.1, 2.1, 2.0], "900 K": [2.0, 2.0, 2.0, 1.8]}, "highest_power_factor_over_relaxation_time_1e10_W_per_m_K2_s": {"300 K": 7.1, "600 K": 15, "900 K": 19}, "doping_at_that_power_factor_per_cm3": {"300 K": 3e+20, "600 K": 4e+20, "900 K": 6e+20}, "seebeck_coefficient_at_that_power_factor_microvolt_per_K": {"300 K": -138, "600 K": -167, "900 K": -179}, "gap_of_these_bands_eV": 3.2}, "structure": {"cell": {"a": 5.54, "b": 16.318, "c": 5.551}, "sites": [["Bi", "4a", 0.0256, 0.0772, 0.0126], ["Bi", "4a", 0.0234, 0.5771, 0.5], ["Mo", "4a", 0.0073, 0.7496, 0.9806], ["O", "4a", 0.0723, 0.6431, 0.8836], ["O", "4a", 0.0816, 0.1445, 0.4004], ["O", "4a", 0.1973, 0.272, 0.7145], ["O", "4a", 0.2228, 0.7713, 0.6375], ["O", "4a", 0.2352, -0.0003, 0.7257], ["O", "4a", 0.2356, 0.4997, 0.211]], "relaxed_in": "r²SCAN", "starting_structure": "a measured one from the Crystallography Open Database"}, "ground_state": {"method": "r²SCAN", "program": "dft", "energy_above_hull_meV_per_atom": 0, "magnetic_order": "none"}, "notes_on_the_results": {"notes": ["The bands are r²SCAN's, corrected by a fit to HSE06's own levels at 34 k-points. Near the edges the fit misses a point that is left out of it by about 4 meV, on average.", "The bands have a gap of 3.20 eV, against a gap of 2.39 eV in r²SCAN with spin–orbit coupling.", "The sums count the calculated bands' states within 1.2 eV of the band edges, with BoltzTraP2's limit on the Fermi function's argument (fd._FD_XMAX) set to 60. For the second set, our script finds the mean squared velocity at each energy in bins of 0.005 meV, on up to eight randomly shifted k-meshes.", "BoltzTraP2 interpolated the bands from 315 k-points that symmetry leaves distinct, and misses further points near the edges by about 1 meV. The crystal's lattice planes lie up to 16.3 Å apart, so each k-point near a band edge was put on a line of 16 across the zone, at right angles to those planes. As a check, the sums were repeated with lines of half as many, and with a Fourier series that is smoother from one line to the next, each time with other random shifts. That changes the given tables of Seebeck coefficients and conductivities by 5% or less, with a coefficient's size taken as at least 86 μV/K and at most 500. Any that it changes by over 5%, or doesn't give, is null, as is an axis's coefficient wherever its conductivity is. So is any mass or power factor that rests on one, or itself changes by over 10%, or whose best doping isn't settled.", "The values without an axis are for grains of all orientations side by side. It can conduct under 5% as well along b as it does at best, so the coefficient there is of little use.", "The remaining notes are on the crystal's structure and ground state.", "Only estimates put some other structures of this formula higher, so one may still be lower. They rest partly on a stored DFT result in the DFT code's r²SCAN+rVV10, shifted by a fit to the scale of the DFT code's r²SCAN, and partly on a structure that a learned potential relaxed, and DFT didn't.", "Without spin–orbit coupling, a wide gap in r²SCAN of an oxide of Bi is typically within about 10% of the measured edge of absorption."]}, "run_times": {"this_property": ["r²SCAN+SOC single point with band energies, 11 runs (36 atoms, 18 k-points): from 46 s (bands at 4 k-points) to 6.2 min (bands at 41 k-points) on 16 vCPUs, summing to 37 min.", "Gaussian-process model of a hybrid's correction to the bands, 3 runs: 1 to 2 s each on 4 vCPUs (Intel Xeon), summing to 4 s.", "HSE06+SOC single point with band energies, 5 runs (36 atoms, 9 k-points, bands at 6 k-points, light settings): 5.8 to 7.8 min each on 32 vCPUs (AMD EPYC), summing to 33 min.", "BoltzTraP2, band interpolation and Boltzmann transport, 3 runs (36 atoms, 52 bands): from 36 s (175 irreducible k-points) to 51 s (315 irreducible k-points) on 4 vCPUs (AMD EPYC), summing to 2.2 min.", "Together these used 27 vCPU-hours."]}}